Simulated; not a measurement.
{"formula": "TlHgBrF2", "space_group": "P2_1/m", "property": "refractive index and optical absorption", "method": {"name": "r²SCAN+rVV10 by independent particles, moved to HSE06's gap, without excitons, local fields, phonons or spin–orbit coupling", "program": "dft", "known_error": "In our tests on 54 crystals with direct gaps over 1.2 eV, it missed the refractive index measured below the gap by 3% on average, while Abbe numbers were about a quarter too high, and absorption near the edge was often only half the measured."}, "notes": ["If p, d or f levels of Tl and Hg form a band edge, spin–orbit coupling mixes them, which can brighten a weak or forbidden transition, though not one that parity forbids, and can shrink the spread between polarisations.", "The onsets share the error of HSE06's gap. In our tests on 150 semiconductors to which it gave 1 to 4 eV, HSE06 missed the measured gap by 0.3 eV on average, and was up to about 1 eV too narrow in ionic ones.", "In our tests on five halides of Tl or Pb, HSE06's gap with the coupling was 0.4 to 1.0 eV narrower than the measured one.", "Coordinates of k are in the reciprocal axes of the conventional cell.", "The remaining notes are on the crystal's structure and ground state.", "Without spin–orbit coupling, the gap in r²SCAN+rVV10 of a halide of Tl or Pb is typically about 10% too narrow."], "caution": "The crystal's structure or ground state is in some doubt; see the notes after the results.", "values": {"refractive_index_at_long_wavelengths": 2.07, "electronic_permittivity": 4.28, "refractive_index_at_589_nm": 2.17, "refractive_index_at_589_nm_by_polarisation": {"along b": 2.1, "at 40° from a": 2.15, "at 25° from c": 2.27}, "birefringence_at_long_wavelengths": 0.129, "birefringence_at_589_nm": 0.167, "abbe_number": 11, "onset_of_direct_absorption_at_1_per_μm_eV": 2.84, "onset_above_band_gap_eV": 0.27, "onset_of_direct_absorption_at_10_per_μm_eV": 3.61, "direct_absorption_at_589_nm_per_μm": 0, "efficiency_of_an_ideal_solar_cell_0.5_μm_thick_by_direct_absorption_percent": 5.7}, "structure": {"cell": {"a": 6.461, "b": 4.015, "c": 8.645, "beta": 105.36}, "sites": [["Tl", "2e", 0.2273, 0.25, 0.4251], ["Hg", "2e", 0.2022, 0.25, 0.9245], ["Br", "2e", 0.5519, 0.25, 0.8277], ["F", "2e", 1.0186, 0.25, 0.648], ["F", "2e", 1.0077, 0.25, 0.1135]], "relaxed_in": "r²SCAN+rVV10", "starting_structure": "a calculated one from the Alexandria database"}, "ground_state": {"method": "r²SCAN+rVV10", "program": "dft", "energy_above_hull_meV_per_atom": 18, "magnetic_order": "none"}, "notes_on_the_results": {"notes": ["Every transition is moved up by 0.68 eV, which makes the least direct gap 2.84 eV, as in HSE06. The band gap in HSE06 is 2.57 eV, and without phonons nothing is absorbed between the two.", "The transition across r²SCAN+rVV10's least direct gap, at a point near k = (0.07, 0, 0.42), is weak: its Kane energy 2|p|²/m is 0.91 eV, as a mean over polarisations. The first transition at that point whose mean Kane energy is 1 eV or more lies 2.16 eV higher.", "Some polarisation reaches 1 per μm at 2.84 eV, and at 2.93 eV all of them do, a spread of 0.09 eV. The first polarisation lies at 6° from c and the last nearly perpendicular to the bc plane, 87° apart.", "Up to 10 eV, the mean ε₂, smoothed by 0.1 eV, has peaks of 2.6 at 4.1 eV and 4.9 at 6.6 eV.", "Sunlight (AM1.5G) offers 5.4 mA/cm² above the band gap of 2.57 eV, of which a film 500 nm thick on a mirror, with no reflection at its front, absorbs 2.8 by direct transitions. With only the radiative loss of a perfect absorber with that gap, a film's efficiency would be 5.7%.", "The remaining notes are on the crystal's structure and ground state.", "The crystal's strongest bonds, judged by their lengths, formed layers before its relaxation, and now form a three-dimensional network."]}, "run_times": {"this_property": ["HSE06 single point with band energies (10 atoms, 50 k-points, bands at 8 k-points): 19 s on 16 vCPUs (Intel Xeon).", "r²SCAN+rVV10 single point with independent-particle optics (10 atoms, 80 k-points, 96 bands, k·p interpolation between the k-points): 54 s on 4 vCPUs (Intel Xeon).", "r²SCAN+rVV10 single point with independent-particle optics (10 atoms, 80 k-points, 1 k-point for the optics, 17 empty bands): 37 s on 4 vCPUs (Intel Xeon).", "Together these used 11 vCPU-minutes."]}}